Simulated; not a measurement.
{"formula": "Mg5Zn4", "space_group": "P6_3/mcm", "property": "relaxed structure and formation energy", "method": {"name": "r²SCAN", "program": "dft", "known_error": "On alloys and other crystals with few anions or none in our tests, it missed measured formation enthalpies by 0.05 eV per atom and volumes by 1.5% on average. Its competing phases and elements may have used any of our builds. Put on one zero, their energies agreed within 0.13 meV per atom in nine of ten, but about one magnetic run in fifty ended in another state."}, "notes": ["A learned potential took the relaxation's first steps, and DFT finished it. No distortion of lower symmetry was looked for, except any that an order of spins or orbitals brings, so the crystal may be unstable against one.", "The hull is built from a list of measured and predicted phases of these elements, in the same method. Most of those were relaxed by a learned potential and then loosely by DFT, which in a few left the potential's cell as it was.", "The states at the Fermi level are averaged over about 0.1 eV.", "A label such as Mg1 counts that element's sites, in the structure's order.", "The formation energy is relative to hcp Mg and hcp Zn."], "structure": {"cell": {"a": 8.142, "c": 5.726}, "sites": [["Mg", "4d", "1/3", "2/3", 0], ["Mg", "6g", 0.2972, 0, 0.25], ["Zn", "2b", 0, 0, 0], ["Zn", "6g", 0.634, 0, 0.25]], "relaxed_in": "r²SCAN", "before_relaxation": {"source": "a calculated one from the Alexandria database", "space_group": "P6_3/mcm", "cell": {"a": 8.22, "c": 5.816}, "sites": [["Mg", "4d", "1/3", "2/3", 0], ["Mg", "6g", 0.2965, 0, 0.25], ["Zn", "2b", 0, 0, 0], ["Zn", "6g", 0.6315, 0, 0.25]]}}, "values": {"formation_energy_eV_per_atom": -0.025, "energy_above_hull_meV_per_atom": 85, "cohesive_energy_eV_per_atom": 1.63, "band_gap_eV": 0.0, "states_at_fermi_level_per_eV_per_atom": 0.33, "unenhanced_sommerfeld_coefficient_mJ_per_K2_per_mol_of_atoms": 0.77, "density_g_per_cm3": 3.87, "volume_Å3_per_atom": 18.26, "magnetic_order": "none", "dimensions_of_bonding": 3, "is_polar": false, "nearest_neighbours_Å": {"Mg–Zn": 2.74, "Mg–Mg": 2.86}, "neighbours": {"Mg1": "8 Mg (2 at 2.86 and 6 at 3.21 Å) and 6 Zn at 2.96 Å", "Mg2": "7 Zn (3 at 2.74, 2 at 2.81 and 2 at 2.92 Å) and 4 Mg at 3.21 Å", "Zn1": "6 Mg at 2.81 Å and 8 Zn (2 at 2.86 and 6 at 3.31 Å)", "Zn2": "9 Mg (3 at 2.74, 2 at 2.92 and 4 at 2.96 Å) and 2 Zn at 3.31 Å"}, "lowest_mixture_of_other_formulas": [{"formula": "MgZn2", "space_group": "P6_3/mmc", "share_of_atoms": 0.667, "formation_energy_eV_per_atom": -0.165, "structure_is_from": "the Materials Project"}, {"formula": "Mg", "share_of_atoms": 0.333}], "energy_above_that_mixture_meV_per_atom": 85}, "notes_on_the_results": {"notes": ["Another structure of this formula, one from Alexandria in space group C2/m, lies 7 meV per atom below the crystal. That structure has a formation energy of −0.032 eV per atom and 19.1 Å³ per atom, and is listed with 9 atoms in its primitive cell. On its own mesh of k-points, that structure's gap is zero in r²SCAN.", "No lower state came from starting with parallel spins."]}, "run_times": {"relaxation_and_ground_state": ["The learned potential PET-MAD, first guess at the structure, which DFT may not use (18 atoms): 13 s on 4 vCPUs (AMD EPYC).", "r²SCAN single point, 5 runs (18 atoms): from 11 s (150 k-points, light settings) to 25 s (150 k-points, spin-polarised, light settings) on 4 vCPUs (Intel Xeon), summing to 94 s.", "r²SCAN relaxation (18 atoms, 175 k-points, 5 steps): 14 s on 16 vCPUs (Intel Xeon).", "r²SCAN single point with band energies (18 atoms, 175 k-points, bands at 78 k-points): 22 s on 16 vCPUs (Intel Xeon).", "Together these used 17 vCPU-minutes."]}}